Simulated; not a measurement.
{"formula": "In3SBr7", "space_group": "P3m1", "property": "Bader charges", "method": {"name": "r²SCAN+rVV10, with Bader's analysis of the density", "program": "our DFT code", "known_error": "In our tests on over 100 crystals, our DFT code's and VASP's mean charges of an element differed by 0.01 e in the median, and by about 0.3 e at most, in perchlorates, where our DFT code's match a calculation with all the electrons."}, "notes": ["A Bader charge is not an oxidation state: in a salt it's usually smaller, and in an alloy it also counts how the atoms share the space.", "Our own script averages the atoms' charges, and gives any maximum of the density on a bond between two like atoms of a non-metal or metalloid to those atoms.", "The remaining notes are on the crystal's structure and ground state.", "The gap of a halide in r²SCAN+rVV10 is typically 25 to 35% too narrow, by our tests."], "values": {"mean_charges_e": {"In": 1.49, "S": -0.85, "Br": -0.52}, "mean_basin_volumes_Å3": {"In": 15.3, "S": 29.6, "Br": 34.9}}, "structure": {"cell": {"a": 7.696, "c": 6.232}, "sites": [["In", "3d", 0.1576, 0.8424, 0], ["S", "1a", 0, 0, 0.2246], ["Br", "1b", "1/3", "2/3", 0.7446], ["Br", "3d", 0.4982, 0.5018, 0.2326], ["Br", "3d", 0.8343, 0.1657, 0.7361]], "relaxed_in": "r²SCAN+rVV10", "starting_structure": "a calculated one, made by putting other elements into a structure from the Materials Project or the Crystallography Open Database and relaxing it with the learned potential PET-OMat"}, "ground_state": {"method": "r²SCAN+rVV10", "program": "our DFT code", "energy_above_hull_meV_per_atom": 12, "magnetic_order": "none"}, "run_times": {"this_property": ["Our DFT code, r²SCAN+rVV10 single point with Bader charges (11 atoms, 150 k-points): 42 s on 4 vCPUs (AMD EPYC)."]}}